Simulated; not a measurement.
{"formula": "TiCoSb", "space_group": "F-43m", "property": "surface energy and band edges", "of": {"face": "(1 1 1)", "terminations": ["Sb, with Co at 0.85 Å beneath it as cut", "Ti, with Co at 0.85 Å beneath it as cut"]}, "method": {"name": "r²SCAN on a slab, with HSE06 for the band edges that are marked so", "program": "dft", "known_error": "In our tests on ten faces, ionisation energies were on average 0.4 eV off in HSE06 and 0.8 in r²SCAN, and up to 1.1 and 1.7 too low (MgO), and seven faces' affinities 0.3 and 0.4 eV off on average, and up to 0.9 and 1.2; the surface energy is untested."}, "notes": ["The slab has no spin, so any moment that Co would take up at the face is left out.", "The band edges given are the crystal's own.", "The surface stress is rough: in our test on one face of a metal, it went from 0.8 to 1.9 N/m with the mesh and the thickness.", "The cut breaks 20.2 Ti–Sb (2.93 Å), 6.7 Co–Sb (2.53 Å) and 6.7 Ti–Co (2.53 Å) bonds per nm², for the two new faces together.", "The slab's two sides differ, so its energy and stress are their means, and any pair of numbers is in the order of the terminations.", "The slab is bare and stoichiometric. A learned potential (PET-OMat) chose its cut and starting positions, from which r²SCAN relaxed it, with its middle held. A reconstruction may have been missed.", "The values leave out spin–orbit coupling.", "The remaining notes are on the crystal's structure and ground state.", "The gap in r²SCAN is typically 20 to 30% too narrow, by our tests."], "caution": "Some of these results are doubtful; see the notes after them.", "values": {"mean_surface_energy_J_per_m2": 1.98, "ionisation_energy_eV": [5.04, 4.03], "electron_affinity_eV": [3.84, 2.83], "ionisation_energy_hse06_eV": [5.12, 4.31], "electron_affinity_hse06_eV": [3.72, 2.9], "work_function_eV": [4.63, 3.63], "mean_tensile_surface_stress_averaged_over_directions_N_per_m": 1.0, "outer_atoms_move_out_from_slab_middle_A": [{"Sb": -0.11}, {"Ti": -0.12}]}, "structure": {"cell": {"a": 5.853}, "sites": [["Ti", "4a", 0, 0, 0], ["Co", "4c", 0.25, 0.25, 0.25], ["Sb", "4b", 0.5, 0.5, 0.5]], "relaxed_in": "r²SCAN", "starting_structure": "a calculated one from the Materials Project", "slab": {"atoms": 21, "thickness_A": 23.7, "surface_cell": {"a": 4.14, "b": 4.14, "gamma": 120.0}}}, "ground_state": {"method": "r²SCAN", "program": "dft", "energy_above_hull_meV_per_atom": 0, "magnetic_order": "none"}, "notes_on_the_results": {"notes": ["The slab has no gap, because its faces have states of their own or charge passes between them. Moments or a larger reconstruction could open a gap and lower the energy.", "HSE06 was run on a mesh that is coarse for a slab with no gap, so its band edges are less sure."]}, "run_times": {"this_property": ["The learned potential PET-OMat, first guess at the structure, which DFT may not use (3 atoms): 7 s on 4 vCPUs (AMD EPYC).", "The learned potential PET-OMat, screening and relaxations of candidate slabs, 3 runs (at most 128 atoms): from 13 s (1 face) to 81 s (7 faces) on 16 vCPUs (AMD EPYC), summing to 2.0 min.", "r²SCAN relaxation in a fixed cell, 5 runs (cell with vacuum): from 19 s (15 atoms, 16 k-points, 4 steps) to 91 s (24 atoms, 12 k-points, 5 steps) on 4 vCPUs, summing to 4.1 min.", "r²SCAN relaxation in a fixed cell, 6 runs (cell with vacuum): from 14 s (15 atoms, 81 k-points, 4 steps) to 45 s (42 atoms, 49 k-points, 2 steps) on 16 vCPUs (AMD EPYC), summing to 2.9 min.", "r²SCAN single point, 15 runs: from 6 s (3 atoms, 225 k-points) to 4.1 min (30 atoms, 100 k-points, cell with vacuum) on 4 vCPUs, summing to 11 min.", "r²SCAN single point, 7 runs (cell with vacuum): from 22 s (15 atoms, 196 k-points) to 90 s (42 atoms, 100 k-points) on 16 vCPUs (AMD EPYC), summing to 5.0 min.", "r²SCAN single point with band energies (33 atoms, 35 k-points, bands at 33 k-points, cell with vacuum): 62 s on 16 vCPUs (AMD EPYC).", "r²SCAN single point with band energies, 2 runs (3 atoms, bands at 1 k-point): 5 s (7×7×7 k-mesh) and 5 s (5×5×5 k-mesh) on 4 vCPUs (AMD EPYC).", "HSE06 single point with band energies (3 atoms, 7×7×7 k-mesh, bands at 5 k-points): 14 s on 16 vCPUs (AMD EPYC).", "HSE06 single point, 4 runs (cell with vacuum): from 2.6 min (15 atoms, 25 k-points) to 57 min (30 atoms, 16 k-points) on 16 vCPUs (AMD EPYC), summing to 78 min.", "Together these used 25 vCPU-hours.", "These runs were for 4 cuts of its faces together."]}}